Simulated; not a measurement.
{"formula": "C22H16O2", "space_group": "Pc", "property": "relaxed structure and formation energy", "method": {"name": "r²SCAN+rVV10", "program": "dft", "known_error": "On molecular and organic crystals with hydrogen in our tests, none with a Hubbard U, it put 14 formation energies 0.1 eV per atom below their measured enthalpies, and made volumes 5% too small, on average. Its competing phases and elements may have used any of our builds. Put on one zero, their energies agreed within 0.13 meV per atom in nine of ten, but about one magnetic run in fifty ended in another state."}, "notes": ["The hull is built from a list of measured and predicted phases of these elements, in the same method. Most of those were relaxed by a learned potential and then loosely by DFT, which in a few left the potential's cell as it was.", "The formation energy leaves out zero-point energy, which matters with so much hydrogen.", "The cohesive energy is relative to free atoms, and not to free molecules.", "An organic compound can lie far above the hull and still keep, since its bonds change only over high barriers.", "The groups are judged by their atoms' distances, and leave out bonds to metals.", "A label such as C1 counts that element's sites, in the structure's order.", "The formation energy is relative to graphite, H₂ molecules and O₂ molecules.", "Our list of phases has no other structure of this formula, so none was compared.", "In a crystal of molecules, the gap in r²SCAN+rVV10 was typically 35 to 45% narrower than by G₀W₀ in our tests."], "structure": {"cell": {"a": 15.93, "b": 7.058, "c": 6.86, "beta": 103.18}, "sites": [["C", "2a", 0, 0.0382, 0], ["C", "2a", -0.0004, 0.4041, 0.8448], ["C", "2a", 0.0762, 0.124, 0.9912], ["C", "2a", 0.0769, 0.3099, 0.9121], ["C", "2a", 0.1589, 0.3981, 0.8972], ["C", "2a", 0.169, 0.4089, 0.3985], ["C", "2a", 0.2289, 0.2815, 0.874], ["C", "2a", 0.2471, 0.3234, 0.3763], ["C", "2a", 0.3031, 0.3629, 0.8517], ["C", "2a", 0.3802, 0.2609, 0.8171], ["C", "2a", 0.4464, 0.2048, 0.1831], ["C", "2a", 0.4565, 0.2604, 0.9946], ["C", "2a", 0.5173, 0.1912, 0.3437], ["C", "2a", 0.5387, 0.304, 0.9694], ["C", "2a", 0.5993, 0.2326, 0.317], ["C", "2a", 0.6098, 0.2887, 0.1297], ["C", "2a", 0.7645, 0.1398, 0.8654], ["C", "2a", 0.7646, 0.3263, 0.7917], ["C", "2a", 0.8406, 0.0444, 0.9339], ["C", "2a", 0.8406, 0.4142, 0.784], ["C", "2a", 0.9201, 0.1313, 0.9304], ["C", "2a", 0.9202, 0.3192, 0.8524], ["H", "2a", -0.0001, 0.1035, 0.5614], ["H", "2a", -0.0014, 0.4555, 0.2795], ["H", "2a", 0.1189, 0.3124, 0.4186], ["H", "2a", 0.1368, 0.0512, 0.0477], ["H", "2a", 0.2242, 0.1288, 0.8678], ["H", "2a", 0.3603, 0.1153, 0.777], ["H", "2a", 0.3825, 0.1731, 0.2045], ["H", "2a", 0.3993, 0.3248, 0.6886], ["H", "2a", 0.5085, 0.1465, 0.4891], ["H", "2a", 0.5469, 0.3494, 0.8236], ["H", "2a", 0.6549, 0.2221, 0.4418], ["H", "2a", 0.6737, 0.3191, 0.1077], ["H", "2a", 0.7036, 0.0724, 0.8678], ["H", "2a", 0.7038, 0.4001, 0.7416], ["H", "2a", 0.8407, 0.0989, 0.4916], ["H", "2a", 0.841, 0.4426, 0.226], ["O", "2a", 0.2638, 0.1551, 0.3742], ["O", "2a", 0.3128, 0.4472, 0.3553]], "relaxed_in": "r²SCAN+rVV10", "before_relaxation": {"source": "a measured one from the Crystallography Open Database", "space_group": "Pc", "cell": {"a": 16.095, "b": 7.109, "c": 7.047, "beta": 102.5}, "sites": [["C", "2a", 0, 0.0533, 0], ["C", "2a", 0.0003, 0.4015, 0.8273], ["C", "2a", 0.0748, 0.1318, 0.9906], ["C", "2a", 0.0763, 0.316, 0.9019], ["C", "2a", 0.1589, 0.4014, 0.8888], ["C", "2a", 0.1692, 0.4064, 0.3919], ["C", "2a", 0.228, 0.2866, 0.8659], ["C", "2a", 0.2464, 0.3236, 0.3723], ["C", "2a", 0.3011, 0.3635, 0.8482], ["C", "2a", 0.3789, 0.2637, 0.8152], ["C", "2a", 0.446, 0.2043, 0.1699], ["C", "2a", 0.4553, 0.2626, 0.9866], ["C", "2a", 0.5146, 0.1898, 0.3223], ["C", "2a", 0.5362, 0.3058, 0.9646], ["C", "2a", 0.5937, 0.2299, 0.2973], ["C", "2a", 0.6052, 0.29, 0.1159], ["C", "2a", 0.7676, 0.1445, 0.8566], ["C", "2a", 0.7694, 0.3254, 0.7709], ["C", "2a", 0.8427, 0.0582, 0.9304], ["C", "2a", 0.8431, 0.4067, 0.7603], ["C", "2a", 0.9216, 0.1367, 0.9278], ["C", "2a", 0.9218, 0.3223, 0.8347], ["H", "2a", 0.0007, 0.0666, 0.5597], ["H", "2a", 0.001, 0.4789, 0.2673], ["H", "2a", 0.1233, 0.328, 0.4076], ["H", "2a", 0.1265, 0.0672, 0.0416], ["H", "2a", 0.222, 0.1536, 0.8632], ["H", "2a", 0.3633, 0.1317, 0.7792], ["H", "2a", 0.3909, 0.174, 0.1892], ["H", "2a", 0.3964, 0.323, 0.7029], ["H", "2a", 0.5066, 0.1514, 0.4463], ["H", "2a", 0.5442, 0.3475, 0.8417], ["H", "2a", 0.6413, 0.2173, 0.4029], ["H", "2a", 0.6605, 0.3196, 0.0979], ["H", "2a", 0.7151, 0.0858, 0.8619], ["H", "2a", 0.7174, 0.3892, 0.7205], ["H", "2a", 0.8414, 0.0627, 0.4871], ["H", "2a", 0.8419, 0.4736, 0.1998], ["O", "2a", 0.2629, 0.1553, 0.372], ["O", "2a", 0.3132, 0.4434, 0.354]]}}, "values": {"formation_energy_eV_per_atom": -0.078, "energy_above_hull_meV_per_atom": 179, "cohesive_energy_eV_per_atom": 5.39, "band_gap_eV": 2.37, "gap_is_direct": false, "least_direct_gap_eV": 2.46, "density_g_per_cm3": 1.38, "volume_Å3_per_atom": 9.39, "magnetic_order": "none", "covalent_groups_of_non_metals_per_formula_unit": {"C22H16O2": 1}, "dimensions_of_bonding": 0, "is_polar": true, "nearest_neighbours_Å": {"C–H": 1.08, "C–O": 1.22, "C–C": 1.35}, "neighbours": {"C1, C2, C3, C6, C7, C11, C13, C14, C15, C16, C17, C18, C19 and C20": "1 H at 1.08 to 1.09 Å and 2 C at 1.35 to 1.42 Å (C–C–C 120 to 122°)", "C4, C5, C12, C21 and C22": "3 C at 1.37 to 1.51 Å", "C8": "2 O at 1.22 and 1.40 Å and 1 C at 1.42 Å", "C9": "1 O at 1.35 Å and 2 C at 1.35 and 1.49 Å", "C10": "2 H at 1.09 Å (108° apart) and 2 C at 1.49 and 1.51 Å (C–C–C 114°)", "H1, H2, H3, H4, H5, H6, H7, H8, H9, H10, H11, H12, H13, H14, H15 and H16": "1 C at 1.08 to 1.09 Å", "O1": "1 C at 1.22 Å", "O2": "2 C at 1.35 and 1.40 Å (123° apart)"}, "lowest_mixture_of_other_formulas": [{"formula": "C", "share_of_atoms": 0.475}, {"formula": "CH4", "space_group": "I-43m", "share_of_atoms": 0.375, "formation_energy_eV_per_atom": -0.258, "structure_is_from": "the Materials Project"}, {"formula": "H2O", "space_group": "R-3", "share_of_atoms": 0.15, "formation_energy_eV_per_atom": -1.067, "structure_is_from": "the Materials Project"}], "energy_above_that_mixture_meV_per_atom": 179}, "measured": ["Measured at 100 K: a = 16.095 Å, b = 7.109 Å, c = 7.047 Å and β = 102.50° (Luo et al., Organic letters, 2011; COD 1502181). The relaxed volume is 4.6% smaller. In the measured cell, the relaxed fractional coordinates put every atom but H within 0.14 Å of its measured place, and every H within 0.27 Å. A measured place of H is often rough, above all where it was found with X-rays, which hardly see H and put it too near the atom that it is bonded to."], "notes_on_the_results": {"notes": ["DFT reaches this structure both by itself and after a learned potential has taken the relaxation's first steps. No distortion of lower symmetry was looked for, except any that an order of spins or orbitals brings, so the crystal may be unstable against one.", "The strongest bonds, judged by their lengths, form separate C₂₂H₁₆O₂ groups, and the shortest contact between those is H–O at 2.10 Å. Between atoms other than H it is C–O at 3.13 Å.", "No moments survive from a start with parallel spins.", "The band gap is indirect, from the zone-boundary point k = (0.5, 0, 0) to the zone-boundary point k = (0.5, 0.5, 0). The least direct gap lies at Γ. Here k is in the reciprocal axes of the conventional cell."]}, "run_times": {"relaxation_and_ground_state": ["The learned potential PET-MAD, first guess at the structure, which DFT may not use (80 atoms): 44 s on 4 vCPUs (Intel Xeon).", "r²SCAN+rVV10 single point, 2 runs (80 atoms, spin-polarised): 18 s (18 k-points) and 37 s (12 k-points) on 16 vCPUs.", "r²SCAN+rVV10 relaxation, 5 runs (80 atoms): from 15 s (18 k-points, 2 steps) to 38 s (60 k-points, 2 steps) on 16 vCPUs, summing to 2.4 min.", "r²SCAN+rVV10 single point with band energies, 2 runs (80 atoms, 18 k-points): 41 s (bands at 60 k-points) and 50 s (bands at 26 k-points) on 16 vCPUs.", "Together these used 81 vCPU-minutes."]}}